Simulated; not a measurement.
{"formula": "Y2Co3CuGe4", "space_group": "P-4m2", "property": "band gap", "method": {"name": "HSE06, without phonons or spin–orbit coupling", "program": "dft", "known_error": "In our tests HSE06 closed several narrow gaps, of up to 0.3 eV, and an optical one of 0.75 eV. A zero can also be false where the real crystal has a lower symmetry."}, "notes": ["The remaining notes are on the crystal's structure and ground state.", "r²SCAN puts the magnetic metals Cr, Fe and Co too low in energy beside many of their compounds, so one that has been made can seem unstable, most of all where that element is among its competing phases.", "r²SCAN can give a metal moments that are too large, or that the real one lacks, and can choose the wrong order."], "structure": {"cell": {"a": 4.058, "c": 9.685}, "sites": [["Y", "2g", 0, 0.5, 0.2543], ["Co", "1a", 0, 0, 0], ["Co", "2g", 0, 0.5, 0.6212], ["Cu", "1b", 0.5, 0.5, 0], ["Ge", "1c", 0.5, 0.5, 0.5], ["Ge", "1d", 0, 0, 0.5], ["Ge", "2g", 0, 0.5, 0.8587]], "relaxed_in": "r²SCAN", "starting_structure": "a calculated one from the Alexandria database"}, "values": {"band_gap_eV": 0.0}, "ground_state": {"method": "r²SCAN", "program": "dft", "energy_above_hull_meV_per_atom": 59, "band_gap_eV": 0.0, "magnetic_order": "antiferromagnetic"}, "run_times": {"this_property": ["HSE06 single point with band energies (20 atoms, 75 k-points, bands at 13 k-points, spin-polarised): 3.0 min on 32 vCPUs (AMD EPYC).", "HSE06 single point (20 atoms, 75 k-points, spin-polarised): 1.7 min on 16 vCPUs (AMD EPYC).", "Together these used 2.0 vCPU-hours."]}}